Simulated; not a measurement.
{"formula": "CrVO3", "space_group": "R-3", "property": "orbital make-up of the electronic states", "method": {"name": "r²SCAN+U (U = 1 eV on Cr and 1 eV on V), with Löwdin's projections of the states", "program": "our DFT code", "known_error": "In our tests on eleven compounds of Cr to Ni, VASP's U, which acts on other orbitals than our DFT code's, gave the d states 1 to 9 points more of the valence edge, in one made the lowest empty state another band's, and moved the d states' centre up by up to 0.4 eV and the anion's p down by up to 0.6 in the five where those were compared, while another choice of orbitals often changes a share by 10 to 60% of itself."}, "notes": ["Our DFT code projects the states on free atoms' orbitals, made orthogonal by Löwdin's method, and our own script averages over energy, so counts and shares are approximate.", "A shell's centre is the mean energy of the middle 80% of its filled states, over all its element's atoms, and its marks are the means around their 10% and 90% points. Its count includes its share of the bonds, so a formally empty shell has one too.", "What a shell has below the lowest energy that is counted, as in the 2s bands of N, O and F, is left out, so its count can be short.", "Energies are from the valence-band top, and states are counted down to −12 eV. A shell may have gaps between its marks, so its centre is a mean and needn't be a level. Weight in a distant band can pull a mark far out, and the centre too.", "The U lowers the filled states of the shell that it acts on and raises the empty ones, so these figures depend on its size.", "The shares of the highest filled and the lowest empty state are means over any states that are degenerate with them. Those within 0.3 eV can differ, since a flatter band nearby can outweigh that state.", "The rest of the states lies in shells that aren't named, such as most elements' outer s, or in no orbital, as between the atoms. Most metals' empty p shells aren't projected on, so their neighbours' counts and shares take in part of that weight.", "The remaining notes are on the crystal's structure and ground state.", "In our tests on oxides, the gap in r²SCAN with a U missed measured ones by 0.5 eV on average, and was about as often too wide as too narrow.", "r²SCAN+U can choose the wrong magnetic order, or give one to a crystal that really has none."], "caution": "The crystal's structure or ground state is in some doubt; see the notes after the results.", "structure": {"cell": {"a": 4.991, "c": 13.812}, "sites": [["Cr", "6c", 0, 0, 0.1531], ["V", "6c", 0, 0, 0.3504], ["O", "18f", 0.001, 0.3064, 0.7511]], "relaxed_in": "r²SCAN+U (U = 1 eV on Cr and 1 eV on V)", "starting_structure": "a calculated one from the Open Quantum Materials Database"}, "values": {"filled_shells": {"Cr 3d": {"electrons_per_atom": 4.1, "centre_eV": -3.18, "lower_mark_eV": -6.4, "upper_mark_eV": -1.3}, "V 3d": {"electrons_per_atom": 3.1, "centre_eV": -2.5, "lower_mark_eV": -6.3, "upper_mark_eV": -0.1}, "O 2p": {"electrons_per_atom": 5.0, "centre_eV": -4.66, "lower_mark_eV": -6.6, "upper_mark_eV": -2.5}}, "shares_within_0.3_eV_of_the_valence_band_top_percent": {"V 3d": 76, "O 2p": 17, "Cr 3d": 6, "the rest": 1}, "shares_within_0.3_eV_of_the_conduction_band_bottom_percent": {"V 3d": 78, "O 2p": 13, "Cr 3d": 7, "the rest": 3}, "shares_of_the_highest_filled_state_percent": {"V 3d": 83, "O 2p": 14, "Cr 3d": 3, "the rest": 1}, "shares_of_the_lowest_empty_state_percent": {"V 3d": 74, "O 2p": 14, "Cr 3d": 8, "the rest": 4}}, "ground_state": {"method": "r²SCAN+U", "program": "our DFT code", "energy_above_hull_meV_per_atom": 1, "magnetic_order": "antiferromagnetic"}, "notes_on_the_results": {"notes": ["The remaining notes are on the crystal's structure and ground state.", "The electrons with a U may settle in several states, and this is the lowest that a search found in this cell."]}, "run_times": {"this_property": ["Our DFT code, r²SCAN+U single point with density of states (20 atoms, 6×6×6 k-mesh, 13×13×13 k-mesh for the density of states, spin-polarised): 1.9 min on 16 vCPUs (AMD EPYC)."]}}